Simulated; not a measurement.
{"title": "On bare α-Al₂O₃(0001), one Al atom takes 3 Cl and then 1 N₂H₄", "sort": "ligand addition", "process": "A model of a step in thermal atomic layer etching. Materials and reagents are varied systematically, so this pair needn't be a known or workable etch.", "surface": "bare α-Al₂O₃(0001). The reacting atom is one of the top Al atoms, chosen for its low coordination. It starts with 3 O as neighbours.", "notation": "Each energy is that of its equation's right side less the left, so it's negative where energy is released. What isn't in square brackets is a gas.", "series": [{"series": "On oxides, a metal atom takes 3 Cl and then 1 N₂H₄", "what_changes": "the surface", "here": "bare α-Al₂O₃(0001)"}, {"series": "On bare α-Al₂O₃(0001), one Al atom takes 3 Cl and then 1 of a neutral base", "what_changes": "the ligand", "here": "N₂H₄"}, {"series": "On bare α-Al₂O₃(0001), one Al atom takes 3 Cl and then one N₂H₄ after another", "what_changes": "their number", "here": 1}], "method": {"slab": "The slab was cut from the bulk crystal, with 4 Al–O₃–Al layers, of which the lowest is held. Its back is bare and relaxed. For this record DFT relaxed all but the 35 held atoms of the slab's 140 (Al₅₆O₈₄), in a periodic cell of 12.58 by 12.58 Å at 120° (1.37 nm²) that is 27.5 Å high.", "dft": "Plane-wave PAW DFT in our DFT code, with a cutoff of 570 eV (around which the plane waves fade out), the Γ point alone, Gaussian smearing of 0.02 eV and a dipole correction. Each gas is one molecule in a box, at the same cutoff. Structures were converged on r²SCAN+rVV10's own forces, to 0.03 eV/Å unless a doubt says otherwise, by our optimiser, in which a learned potential only chooses the next point. Each energy is then a single point with a search for lower electronic states, magnetic ones included. The values in HSE06-D3(BJ), rev-vdW-DF2, RPBE and ωB97M-V are such single points on r²SCAN+rVV10's structures, and not those methods' own minima or saddles. RPBE has no dispersion term, so can put a state that dispersion binds, as it does a large adsorbed molecule, far too high.", "search": "Each changed surface was searched with the potential PET-MAD-S 1.6, learned from r²SCAN without spin, with D3(BJ) added, in 480 to 864 relaxations from random starts, short hot dynamics, ligands placed anew, hops of anions and hops of protons. Only forms in which every ligand is whole and bonded to the reacting atom, and no other metal atom has moved by over 1.6 Å, were counted. Those counts include a deeper search, from new starts and with more moves of anions, for the surface with 3 Cl on its Al atom and 3 H on its O atoms, the surface with 3 Cl and 1 N₂H₄ on its Al atom and 3 H on its O atoms and the surface without its Al atom and with 3 H in its place. Some of its starts had the Cl and OH where other ligands' searches had put them. The vacancy was also searched without the limit on moves, which gained 0.1 eV at most. More starts were then made from these states' forms and their relatives' (with other ligands, or more or fewer, on this slab or a like one), and most were first relaxed and ranked with a second learned potential. Such a start led DFT to the given form of [the surface with 3 Cl and 1 N₂H₄ on its Al atom and 3 H on its O atoms]. This record's counts and times leave out that ranking, and the starts that weren't kept. Molecules' shapes and spins were searched with the learned potential OrbMol-v2. DFT relaxed the lowest one or few of each, and its own lowest is given. A lower form may exist.", "crystal": "The bulk crystal is Al₂O₃ in the space group R-3c, relaxed in r²SCAN+rVV10, with a 5×5×5 mesh of k-points."}, "known_errors": ["This sort of step hasn't been checked against measurements on surfaces.", "A search with twice the effort and another seed led DFT to a form of one of the changed surfaces over 0.1 eV lower in 11 of 46 repeated cases (by up to 1.33 eV). Those repeats were made without any deeper search. On halides, slabs with 1.5 to 2.1 times the atoms changed 12 cases' energies by 0.076 eV on average (2.1% of their mean size), and by at most 0.22. VASP, on the same structures and where it found the same total moments, changed 26 cases' energies by 0.035 eV on average (1.3% of their mean size), and by at most 0.18. A finer k-mesh changed 24 cases' energies by 0.007 eV on average (0.2% of their mean size), and by at most 0.08.", "With two or more ligands on the atom, one search alone can miss a far lower form. ", "Molecules and crystals passed our check of the changes between like cases, against measured or tabulated enthalpies, which include the vibrations that these energies lack. r²SCAN+rVV10's mean errors, with their shares of the enthalpies' mean size, were 0.17 eV (5%) for 19 sublimations of halides, 0.10 eV (9%) for 13 gaseous dimers and adducts, 0.31 eV (33%) for 9 gas reactions that each exchange two to four F for Cl (half of it from InF₃ alone) and 0.33 eV (35%) for 4 reactions that form gaseous acetylacetonates. In the first two groups its values mostly lie above the enthalpies. On r²SCAN+rVV10's structures the four shares were 4, 8, 50 and 52% in HSE06-D3(BJ); 11, 10, 39 and 46% in rev-vdW-DF2; 43, 42, 41 and 53% in RPBE; 4, 5, 35 and 24% in ωB97M-V.", "Energies are electronic ones, extrapolated to no smearing, with no zero-point, thermal or entropy terms and no spin–orbit coupling. They hold for this slab and coverage, and the slab's size wasn't varied for this case.", "These are differences between minima. No barrier was calculated, nor any decomposition of the ligands, and each gas is the one written molecule, though some would condense or form larger ones."], "values": [{"quantity": "energy to take up the last ligand", "definition": "[the surface with 3 Cl on its Al atom and 3 H on its O atoms] + N₂H₄ → [the surface with 3 Cl and 1 N₂H₄ on its Al atom and 3 H on its O atoms]", "eV": {"r²SCAN+rVV10": 0.39, "HSE06-D3(BJ)": 0.47, "rev-vdW-DF2": 0.44, "RPBE": 1.16, "ωB97M-V": 0.45}, "agreement": "The 4 methods with dispersion agree on the sign, and span 0.08 eV, or 21% of r²SCAN+rVV10's value. RPBE, without dispersion, has the same sign as r²SCAN+rVV10."}, {"quantity": "energy for the atom to leave with its ligands", "definition": "[the surface with 3 Cl and 1 N₂H₄ on its Al atom and 3 H on its O atoms] → [the surface without its Al atom and with 3 H in its place] + AlCl₃(N₂H₄)", "eV": {"r²SCAN+rVV10": 3.45, "HSE06-D3(BJ)": 3.62, "rev-vdW-DF2": 3.16, "RPBE": 1.58, "ωB97M-V": 3.43}, "agreement": "The 4 methods with dispersion agree on the sign, and span 0.46 eV, or 13% of r²SCAN+rVV10's value. RPBE, without dispersion, has the same sign as r²SCAN+rVV10."}, {"quantity": "energy of the whole removal from this site", "definition": "[the starting surface] + 3 HCl + N₂H₄ → [the surface without its Al atom and with 3 H in its place] + AlCl₃(N₂H₄)", "eV": {"r²SCAN+rVV10": -3.2, "HSE06-D3(BJ)": -2.95, "rev-vdW-DF2": -2.85, "RPBE": -2.59, "ωB97M-V": -2.98}, "agreement": "The 4 methods with dispersion agree on the sign, and span 0.35 eV, or 11% of r²SCAN+rVV10's value. RPBE, without dispersion, has the same sign as r²SCAN+rVV10."}, {"quantity": "energy of the whole removal from the bulk crystal", "definition": "[one Al atom's share of the bulk crystal] + 3 HCl + N₂H₄ → AlCl₃(N₂H₄) + 1.5 H₂O", "eV": {"r²SCAN+rVV10": -0.27, "HSE06-D3(BJ)": -0.19, "rev-vdW-DF2": -0.29, "RPBE": -0.88, "ωB97M-V": -0.14}, "agreement": "The 4 methods with dispersion agree on the sign, and span 0.15 eV, or 56% of r²SCAN+rVV10's value. RPBE, without dispersion, has the same sign as r²SCAN+rVV10."}], "notes": ["With 3 Cl, the Al atom has moved 5.6 Å from its site.", "In the search for the surface with 3 Cl and 1 N₂H₄ on its Al atom and 3 H on its O atoms, the learned potential met a form 2.03 eV below the given one, in which a ligand was no longer bonded to the reacting atom, and which DFT didn't calculate. That form was passed over, so the state may be metastable.", "With 3 Cl and 1 N₂H₄, the Al atom has moved 4.6 Å from its site, and is already partly removed.", "In r²SCAN+rVV10 the last N₂H₄'s uptake costs energy. Only forms that hold it on this Al atom were counted, so that state may be a forced one, whose energy includes the cost of opening the site, or a lower form was missed. The bonds that tie the atom to the surface fall from 3 to 1."], "states": {"about": "All of these are r²SCAN+rVV10's, unless a key names another method. An atom's number is its place in the cell, and a bonded neighbour is any atom within about 1.3 times the sum of the covalent radii. A slab's gap and edges are those of the whole thin slab at its k-points, surface states and underside included, so they aren't the material's own. Where a molecule has no bound empty level, its LUMO is a state of its box. The dipole is the whole cell's, and is positive where its positive end is on top. Numbers differ from state to state. Positions are those of the reacting atom, its ligands and their bonded neighbours, or of the atoms around a vacancy, with the vacuum along +z.", "each": [{"state": "the starting surface", "formula": "Al₅₆O₈₄", "bonded_neighbours_Å": {"Al139": "O130 1.69, O126 1.69, O118 1.69"}, "bonds_that_tie_it_to_the_surface_Å": {"Al139": [1.69, 1.69, 1.69]}, "bader_charges_e": {"Al139": 2.55}, "gap_eV": {"r²SCAN+rVV10": 5.37, "HSE06-D3(BJ)": 6.18}, "band_edges_from_the_vacuum_eV": {"r²SCAN+rVV10": {"highest_filled": -6.65, "lowest_empty": -1.28}, "HSE06-D3(BJ)": {"highest_filled": -7.37, "lowest_empty": -1.19}}, "dipole_e_Å": 0.01, "positions_Å": "O118 10.56 3.56 12.62; O126 8.71 5.81 12.62; O130 7.69 3.08 12.62; Al139 8.98 4.15 12.76"}, {"state": "the surface with 3 Cl on its Al atom and 3 H on its O atoms", "formula": "Al₅₆H₃O₈₄Cl₃", "other_starts_relaxed_by_dft_lie_higher_by_eV": [0.71, 1.08], "bonded_neighbours_Å": {"Al139": "O129 1.87, O115 1.88, O122 1.88, Cl144 2.38, Cl143 2.39, Cl146 2.40", "H141": "O130 0.97", "H142": "O118 0.96", "H145": "O126 0.96"}, "bonds_that_tie_it_to_the_surface_Å": {"Al139": [1.87, 1.88, 1.88]}, "ligands'_bonds_to_metal_atoms_Å": ["Cl: Cl143–Al138 2.25, Cl143–Al139 2.39", "Cl: Cl144–Al136 2.25, Cl144–Al139 2.38", "Cl: Cl146–Al135 2.25, Cl146–Al139 2.40"], "rise_from_its_starting_place_Å": 1.1, "bader_charges_e": {"Al139": 2.55, "Cl143": -0.84, "Cl144": -0.84, "Cl146": -0.84, "sum over the ligands": -2.52}, "gap_eV": {"r²SCAN+rVV10": 5.41, "HSE06-D3(BJ)": 6.24}, "dipole_e_Å": -0.27}, {"state": "the surface with 3 Cl and 1 N₂H₄ on its Al atom and 3 H on its O atoms", "formula": "Al₅₆N₂H₇O₈₄Cl₃", "other_starts_relaxed_by_dft_lie_higher_by_eV": [0.58, 0.58, 0.58], "bonded_neighbours_Å": {"Al139": "O123 1.78, N147 2.10, Cl146 2.16, Cl144 2.32, Cl145 2.47", "H141": "O130 0.96", "H142": "O118 0.97", "H143": "O126 0.96"}, "bonds_that_tie_it_to_the_surface_Å": {"Al139": [1.78]}, "ligands'_bonds_to_metal_atoms_Å": ["Cl: Cl144–Al137 2.30, Cl144–Al139 2.32", "Cl: Cl145–Al136 2.25, Cl145–Al139 2.47", "Cl: Cl146–Al139 2.16", "N₂H₄: N147–Al139 2.10, N148–Al134 2.08"], "rise_from_its_starting_place_Å": 1.98, "bader_charges_e": {"Al139": 2.51, "Cl144": -0.85, "Cl145": -0.84, "Cl146": -0.82, "N147": -0.92, "sum over the ligands": -2.52}, "gap_eV": {"r²SCAN+rVV10": 5.1, "HSE06-D3(BJ)": 5.76}, "band_edges_from_the_vacuum_eV": {"r²SCAN+rVV10": {"highest_filled": -6.18, "lowest_empty": -1.08}, "HSE06-D3(BJ)": {"highest_filled": -6.94, "lowest_empty": -1.19}}, "dipole_e_Å": 0.33, "positions_Å": "O118 10.53 3.56 12.61; O123 4.98 2.60 13.05; O126 8.71 5.75 12.58; O130 7.63 3.11 12.53; Al134 0.89 2.64 13.03; Al136 5.40 0.85 13.16; Al137 4.46 5.72 13.03; Al139 4.95 3.14 14.74; H141 7.56 3.32 13.47; H142 9.64 3.92 12.68; H143 8.88 6.05 13.48; Cl144 4.26 5.30 15.28; Cl145 5.27 0.79 15.41; Cl146 6.88 3.54 15.62; N147 2.99 2.47 15.10; N148 1.79 3.25 14.80; H149 2.96 1.74 14.37; H150 2.88 2.01 16.00; H151 2.11 4.14 14.39; H152 1.31 3.47 15.67"}, {"state": "N₂H₄", "formula": "N₂H₄", "other_starts_relaxed_by_dft_lie_higher_by_eV": [0.12], "bader_charges_e": {"N1": -0.69}}, {"state": "the surface without its Al atom and with 3 H in its place", "formula": "Al₅₅H₃O₈₄", "bonded_neighbours_Å": {"H140": "O130 0.96", "H141": "O126 0.97", "H142": "O118 0.96", "O130": "H140 0.96, Al111 1.80, Al102 1.89", "O118": "H142 0.96, Al107 1.80, Al104 1.89", "O126": "H141 0.97, Al112 1.79, Al105 1.86"}, "gap_eV": {"r²SCAN+rVV10": 5.38, "HSE06-D3(BJ)": 6.21}, "dipole_e_Å": 0.02, "positions_Å": "O118 10.51 3.57 12.57; O126 8.73 5.80 12.60; O130 7.70 3.14 12.57; H140 7.38 3.18 13.48; H141 8.92 4.85 12.69; H142 10.59 3.30 13.48"}, {"state": "AlCl₃(N₂H₄)", "formula": "AlN₂H₄Cl₃", "bonded_neighbours_Å": {"Al1": "N5 1.98, Cl2 2.10, Cl3 2.11, Cl4 2.11"}, "bader_charges_e": {"Al1": 2.48, "Cl2": -0.84, "Cl3": -0.83, "Cl4": -0.83, "N5": -0.92}, "homo_lumo_gap_eV": {"r²SCAN+rVV10": 6.56, "HSE06-D3(BJ)": 7.09}, "positions_Å": "Al1 8.73 8.22 8.53; Cl2 8.60 9.84 9.87; Cl3 8.97 6.29 9.36; Cl4 9.77 8.56 6.71; N5 6.88 8.07 7.84; N6 6.67 7.00 6.86; H7 6.21 7.91 8.59; H8 6.57 8.93 7.39; H9 7.37 7.18 6.14; H10 7.01 6.16 7.34"}, {"state": "HCl", "formula": "HCl", "bonded_neighbours_Å": {"H1": "Cl2 1.28"}, "bader_charges_e": {"H1": 0.29, "Cl2": -0.29}}, {"state": "H₂O", "formula": "H₂O", "bonded_neighbours_Å": {"H1": "O2 0.96"}, "bader_charges_e": {"H1": 0.57, "O2": -1.14}}]}, "run_times": ["r²SCAN+rVV10 relaxation in our DFT code, with the learned potential PET-MAD choosing the steps, 11 runs (140 to 152 atoms): 36 to 347 s each on 16 vCPUs (AMD EPYC, AMD EPYC 9755, Intel Xeon).", "r²SCAN+rVV10 single point in our DFT code, with a search for lower electronic states, 11 runs (140 to 152 atoms): 47 to 172 s each on 16 vCPUs (AMD EPYC, AMD EPYC 9755, Intel Xeon, Intel Xeon 6975P-C).", "search for low forms with the learned potential PET-MAD and D3(BJ), 23 runs (142 to 170 atoms): 1,371 to 8,160 s each on 16 vCPUs (AMD EPYC, Intel Xeon).", "search for low forms with the learned potential PET-MAD and D3(BJ) (140 atoms): 2,277 s on 32 vCPUs (Intel Xeon).", "rev-vdW-DF2 single point in our DFT code, with a search for lower electronic states, 5 runs (140 to 152 atoms): 32 to 100 s each on 16 vCPUs (AMD EPYC, AMD EPYC 9755, Intel Xeon).", "RPBE single point in our DFT code, with a search for lower electronic states, 5 runs (140 to 152 atoms): 20 to 58 s each on 16 vCPUs (AMD EPYC, AMD EPYC 9755, Intel Xeon).", "HSE06-D3(BJ) single point in our DFT code, with a search for lower electronic states, 3 runs (140 to 142 atoms): 14 to 16 s each on one H200.", "ωB97M-V single point in our DFT code, with a search for lower electronic states, 2 runs (140 to 142 atoms): 20 to 26 s each on one H200.", "HSE06-D3(BJ) single point in our DFT code, with a search for lower electronic states (146 atoms): 258 s on 16 vCPUs (AMD EPYC).", "ωB97M-V single point in our DFT code, with a search for lower electronic states (146 atoms): 1,210 s on 16 vCPUs (Intel Xeon).", "HSE06-D3(BJ) single point in our DFT code, with a search for lower electronic states (152 atoms): 15 s on one H100.", "ωB97M-V single point in our DFT code, with a search for lower electronic states, 2 runs (142 to 152 atoms): 30 to 31 s each on one H100.", "search for a molecule's low forms with the learned potential OrbMol-v2, 4 runs (2 to 10 atoms): 8 to 22 s each on 8 vCPUs (AMD EPYC).", "r²SCAN+rVV10 relaxation of a molecule in our DFT code, with the learned potential OrbMol-v2 choosing the steps, 5 runs (2 to 10 atoms): 13 to 57 s each on 16 vCPUs (AMD EPYC, Intel Xeon).", "r²SCAN+rVV10 single point of a molecule in our DFT code, with a search for lower electronic states, 5 runs (2 to 10 atoms): 27 to 69 s each on 8 vCPUs (AMD EPYC, Intel Xeon).", "rev-vdW-DF2 single point of a molecule in our DFT code, with a search for lower electronic states, 4 runs (2 to 10 atoms): 18 to 107 s each on 8 vCPUs (AMD EPYC, Intel Xeon).", "RPBE single point of a molecule in our DFT code, with a search for lower electronic states, 4 runs (2 to 10 atoms): 9 to 58 s each on 8 vCPUs (AMD EPYC, Intel Xeon).", "HSE06-D3(BJ) single point of a molecule in our DFT code, with a search for lower electronic states, 3 runs (2 to 6 atoms): 17 to 21 s each on 8 vCPUs (AMD EPYC).", "ωB97M-V single point of a molecule in our DFT code, with a search for lower electronic states, 3 runs (2 to 6 atoms): 60 to 74 s each on 8 vCPUs (AMD EPYC).", "HSE06-D3(BJ) single point of a molecule in our DFT code, with a search for lower electronic states (10 atoms): 10 s on one H100.", "ωB97M-V single point of a molecule in our DFT code, with a search for lower electronic states (10 atoms): 16 s on one H100.", "r²SCAN+rVV10 single point of the bulk crystal in our DFT code, with a search for lower electronic states (10 atoms): 4 s on 16 vCPUs (AMD EPYC).", "rev-vdW-DF2 single point of the bulk crystal in our DFT code, with a search for lower electronic states (10 atoms): 5 s on 16 vCPUs (AMD EPYC).", "RPBE single point of the bulk crystal in our DFT code, with a search for lower electronic states (10 atoms): 4 s on 16 vCPUs (AMD EPYC).", "HSE06-D3(BJ) single point of the bulk crystal in our DFT code, with a search for lower electronic states (10 atoms): 13 s on one H200.", "ωB97M-V single point of the bulk crystal in our DFT code, with a search for lower electronic states (10 atoms): 15 s on one H200."]}